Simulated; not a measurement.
{"formula": "Mg2Ag3In", "space_group": "C2/c", "property": "relaxed structure and formation energy", "method": {"name": "r²SCAN", "program": "dft", "known_error": "On alloys and other crystals with few anions or none in our tests, it missed measured formation enthalpies by 0.05 eV per atom and volumes by 1.5% on average. Its competing phases and elements may have used any of our builds. Put on one zero, their energies agreed within 0.13 meV per atom in nine of ten, but about one magnetic run in fifty ended in another state."}, "notes": ["A learned potential took the relaxation's first steps, and DFT finished it. No distortion of lower symmetry was looked for, except any that an order of spins or orbitals brings, so the crystal may be unstable against one.", "The hull is built from a list of measured and predicted phases of these elements, in the same method. Most of those were relaxed by a learned potential and then loosely by DFT, which in a few left the potential's cell as it was.", "In our tests the cohesive energies of 22 transition metals missed by 0.4 eV per atom on average, and a compound carries its elements' errors in proportion.", "The states at the Fermi level are averaged over about 0.1 eV.", "A label such as Ag1 counts that element's sites, in the structure's order.", "The formation energy is relative to hcp Mg, fcc Ag and tetragonal In."], "structure": {"cell": {"a": 14.534, "b": 5.816, "c": 5.325, "beta": 93.92}, "sites": [["Mg", "8f", 0.1687, 0.1264, 0.0913], ["Ag", "4e", 0, 0.8826, 0.25], ["Ag", "8f", 0.1683, 0.3712, 0.5852], ["In", "4e", 0, 0.3741, 0.25]], "relaxed_in": "r²SCAN", "before_relaxation": {"source": "a calculated one from the Alexandria database", "space_group": "C2/c", "cell": {"a": 14.702, "b": 5.931, "c": 5.309, "beta": 93.27}, "sites": [["Mg", "8f", 0.1681, 0.1267, 0.0878], ["Ag", "4e", 0, 0.8813, 0.25], ["Ag", "8f", 0.1695, 0.3717, 0.5871], ["In", "4e", 0, 0.3722, 0.25]]}}, "values": {"formation_energy_eV_per_atom": -0.116, "energy_above_hull_meV_per_atom": 62, "cohesive_energy_eV_per_atom": 2.52, "band_gap_eV": 0.0, "states_at_fermi_level_per_eV_per_atom": 0.23, "unenhanced_sommerfeld_coefficient_mJ_per_K2_per_mol_of_atoms": 0.54, "density_g_per_cm3": 7.2, "volume_Å3_per_atom": 18.71, "magnetic_order": "none", "dimensions_of_bonding": 3, "is_polar": false, "nearest_neighbours_Å": {"Mg–Ag": 2.83, "Ag–In": 2.86}, "neighbours": {"Mg": "8 Ag at 2.83 to 3.05 Å, 3 Mg (1 at 2.99 and 2 at 3.04 Å) and 1 In at 3.01 Å [cuboctahedron]", "Ag1": "4 In (1 at 2.86, 1 at 2.96 and 2 at 3.05 Å), 4 Mg (2 at 2.95 and 2 at 3.00 Å) and 4 Ag (2 at 2.99 and 2 at 3.04 Å) [cuboctahedron]", "Ag2": "6 Mg at 2.83 to 3.05 Å, 2 In at 2.93 and 3.04 Å and 4 Ag (1 at 2.96, 1 at 3.04 and 2 at 3.06 Å) [cuboctahedron]", "In": "8 Ag at 2.86 to 3.05 Å, 2 Mg at 3.01 Å and 2 In at 3.04 Å [cuboctahedron]"}, "lowest_mixture_of_other_formulas": [{"formula": "Mg5Ag6In", "space_group": "Immm", "share_of_atoms": 0.5, "formation_energy_eV_per_atom": -0.198, "structure_is_from": "Alexandria"}, {"formula": "MgAg2In", "space_group": "Fm-3m", "share_of_atoms": 0.5, "formation_energy_eV_per_atom": -0.159, "structure_is_from": "the Materials Project"}], "energy_above_that_mixture_meV_per_atom": 62}, "notes_on_the_results": {"notes": ["Another structure of this formula, one built by analogy with a form of Y₃Mg₂In, in space group P-3m1, lies 62 meV per atom below the crystal. That structure has a formation energy of −0.178 eV per atom and 18.5 Å³ per atom, and is listed with 6 atoms in its primitive cell. On its own mesh of k-points, that structure's gap is zero in r²SCAN.", "No lower state came from starting with parallel spins.", "Its electrons could fill whole bands, but these overlap the next by at least 1.40 eV."]}, "run_times": {"relaxation_and_ground_state": ["The learned potential PET-MAD, first guess at the structure, which DFT may not use (12 atoms): 13 s on 4 vCPUs (AMD EPYC).", "r²SCAN single point, 2 runs (12 atoms): 22 s (144 k-points, light settings) and 28 s (48 k-points, spin-polarised) on 4 vCPUs (Intel Xeon).", "r²SCAN single point, 3 runs (12 atoms): from 9 s (144 k-points, spin-polarised, light settings) to 19 s (448 k-points) on 16 vCPUs (Intel Xeon), summing to 43 s.", "r²SCAN relaxation, 2 runs (12 atoms): 12 s (448 k-points, 4 steps) and 24 s (192 k-points, 6 steps) on 16 vCPUs.", "r²SCAN single point with band energies (12 atoms, 192 k-points, bands at 300 k-points): 39 s on 16 vCPUs (Intel Xeon).", "Together these used 36 vCPU-minutes."]}}